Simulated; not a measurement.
{"formula": "AlAs", "space_group": "F-43m", "property": "the elastic constants, and the bulk, shear and Young's moduli", "method": {"name": "small strains, starting from the crystal as relaxed in rev-vdW-DF2", "program": "VASP 6.6.1", "run_in": "rev-vdW-DF2", "as_run": ["VASP strained the relaxed crystal, in rev-vdW-DF2."], "in_general": "The cell is strained slightly along each independent direction, its atoms are relaxed, and the elastic constants are read from the stresses, in the ground state's own method and magnetic order. The moduli are Hill's means for a dense polycrystal at 0 K. They say how a perfect crystal gives at first, and nothing of when it yields or breaks. Our DFT code, VASP or ABINIT gives the forces and stresses, and our own scripts fit the constants to them. Outside our DFT code they also relax the atoms, and they correct VASP's stress for its cutoff."}, "notes": ["VASP strained the relaxed crystal, in rev-vdW-DF2."], "structure": {"cell": {"a": 5.703}, "sites": [["Al", "4a", 0, 0, 0], ["As", "4c", 0.25, 0.25, 0.25]], "relaxed_in": "rev-vdW-DF2", "starting_structure": "a measured one from the Crystallography Open Database"}, "values": {"bulk_modulus_in_GPa": 69, "shear_modulus_in_GPa": 41, "Young's_modulus_in_GPa": 102}, "notes_on_the_results": {"notes": ["Elastic constants in GPa (atoms relaxed under strains of about 1%): C₁₁ = 106, C₁₂ = 50.9, C₄₄ = 53.2.", "A polycrystal, by Hill's mean: bulk modulus 69.2 GPa, shear modulus 40.7 GPa, Young's modulus 102 GPa, Poisson's ratio 0.25."]}, "run_times": {"this_calculation": ["The learned potential PET-OMat, finite-difference Hessian to precondition DFT's relaxation, 2 runs (2 atoms): 9 s each on 4 vCPUs (AMD EPYC).", "VASP, rev-vdW-DF2 relaxation in a fixed cell for the elastic constants, 2 runs (2 atoms, 7×7×7 k-mesh, 2 steps): 22 to 26 s each on 16 vCPUs (AMD EPYC).", "Together these used 14 vCPU-minutes."]}}